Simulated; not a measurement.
{"step": "CNH2* → NH2* + C*", "face": "NiAl(110)", "about": "Part of a network of reactions for the thermal atomic layer deposition of NiAl on itself. The slab was cut from the crystal at rev-vdW-DF2's lattice (a = 2.881 Å), and is 6.2 Å thick, with its lowest 50% of atoms held and Al and Ni outermost. In rev-vdW-DF2 it had the lowest surface energy of 8 endings of 5 low-index faces that aren't polar, each in its smallest cell, at chemical potentials midway between those of the film's equilibria with its two neighbouring solids. In rev-vdW-DF2's tests of this slab with Cl, CO and an adatom, a finer k-mesh than the energies' moved an energy of adsorption by up to 0.02 eV (1.2%), a wider cell (where the site was the same) by 0.01 eV (1.1%), and more held layers by 0.04 eV (2.9%), where the percentages are of those energies' mean size.", "method": "Plane-wave PAW DFT in our DFT code. rev-vdW-DF2 made the structures and vibrations, from starts that learned potentials proposed, and r²SCAN+rVV10, optB88-vdW and RPBE are single points on those structures. optB88-vdW is close kin to rev-vdW-DF2, so their agreement shows little, and RPBE has no dispersion, so it binds large fragments too weakly. A star marks what is adsorbed. Each fragment is alone in its cell on a clean face, where a film that grows is crowded and rough. Energies are electronic, with no zero-point energy unless they say so. The slab is Al32Ni32, with its lowest 32 atoms held, in a cell of 0.94 nm² by 22.5 Å, with a dipole correction. Its k-mesh is 2×2 shifted for structures and 3×3 for energies, which are extrapolated from a Gaussian smearing of 0.2 eV. Each energy had a search for lower electronic states. rev-vdW-DF2's also tested for a magnet, and the other methods have spin only where it found one. Wavenumbers are with the slab held still, so by the reduced mass the stretch of a bond to one of its atoms is too low, by up to about half where that atom is much the lighter. Reactants and products are each at their lowest found, and apart, from runs that aren't among those timed here. Atoms count as bonded within 1.22 times the sum of their covalent radii plus 0.1 Å, and hollows of different stacking aren't told apart.", "search": "The learned potential PET-MAD began 18 scans and 40 guesses with the bonds half made, and refined the lowest, which it also tried at 24 other places. Another learned potential climbed from 32 copies of the lowest tops. DFT tried 1 of the lowest paths, and a lower one may exist. Moves between sites and conformers are taken to be faster than the step. One calculator jumped between all these structures, which is the likely cause of any warning on its trajectory's energy.", "known_errors": ["Against 15 barriers of small molecules on Ru, Rh, Ir and NiAl, derived from measurements (three are those of functionals that match molecular beams, one of them RPBE), the mean absolute error was 0.41 eV (46% of the mean size) in rev-vdW-DF2, 0.50 (55%) in r²SCAN+rVV10, 0.35 (39%) in optB88-vdW and 0.16 (18%) in RPBE. On average rev-vdW-DF2 put the 7 from the gas 0.56 eV (77%) too low, the 5 splittings on the surface 0.29 eV (31%) too low and the 3 recombinations 0.28 eV (22%) too high. In rev-vdW-DF2, 29 differences between them of over 0.2 eV (0.87 on average) were 58% off, and 86% had the right sign. So rev-vdW-DF2 missed our pass mark (0.2 eV and 25%, with differences under 50% off and 85% right in sign). RPBE met it. Trends between faces are barely tested. No measured case had a halogen, a precursor or a large ligand, or was on Mo or a silicide.", "A random 162 steps were searched again on PET-MAD alone, about three times as hard and from another seed. In rev-vdW-DF2 its top was over 0.1 eV lower (about 14% of a typical barrier) in 24, and that much higher in 11. Only 10 of the lower ones were converged saddles that lead to the products, and those were at most 0.5 eV lower.", "As a test of the program alone, VASP made r²SCAN+rVV10 single points on the same structures for 1099 steps of smaller fragments without spin. Its barriers differed from our DFT code's by a mean 0.004 eV (0.6% of their mean size), and by at most 0.03."], "outcome": "The top is a saddle that was converged on DFT's forces, with a negative curvature along its mode. DFT relaxations from its two sides gave the structures before and after it. Those could stop at 0.05 eV/Å, so either may be a shelf and no true minimum.", "top_above_the_reactants_eV": {"rev-vdW-DF2": 0.73, "r²SCAN+rVV10": 0.75, "optB88-vdW": 0.62, "RPBE": 0.89, "range": "0.27 eV, 36% of their mean size (0.13 eV without RPBE)"}, "reaction_energy_eV": {"rev-vdW-DF2": -0.3, "r²SCAN+rVV10": -0.37, "optB88-vdW": -0.43, "RPBE": -0.08, "range": "0.35 eV, 119% of their mean size (0.13 eV without RPBE)", "signs": "agree"}, "rates": {"about": "By transition-state theory, at kT/h over the highest in free energy of the top and the two sides, with no tunnelling, diffusion or count of equivalent paths. Where two fragments meet, a constant is per site, and is to be multiplied by both coverages. The adsorbate's atoms vibrate harmonically on a rigid slab, with imaginary modes and those under 50 cm⁻¹ raised to that, which understates the entropy of what is loosely bound.", "°C": [200, 300, 400], "forward": {"rev-vdW-DF2_zero_point_change_to_the_top_eV": -0.06, "rev-vdW-DF2_prefactor_over_the_top_at_300_°C_per_s": "3.4e+12", "log10_rate_constant_per_s": {"rev-vdW-DF2": [5.4, 6.6, 7.5], "r²SCAN+rVV10": [5.1, 6.4, 7.4], "optB88-vdW": [6.5, 7.6, 8.3], "RPBE": [3.7, 5.2, 6.3], "range": [2.8, 2.4, 2.0], "range_without_RPBE": [1.4, 1.2, 0.9]}}, "backward": {"rev-vdW-DF2_zero_point_change_to_the_top_eV": -0.04, "rev-vdW-DF2_prefactor_over_the_top_at_300_°C_per_s": "1.2e+13", "log10_rate_constant_per_s": {"rev-vdW-DF2": [2.4, 4.3, 5.7], "r²SCAN+rVV10": [1.5, 3.6, 5.1], "optB88-vdW": [2.2, 4.2, 5.5], "RPBE": [3.1, 4.9, 6.1], "range": [1.6, 1.3, 1.0], "range_without_RPBE": [0.9, 0.7, 0.6]}}}, "in_rev-vdW-DF2": {"apart": {"CNH2*": "C to 2 Al and 2 Ni", "C*": "C to 3 Al and 2 Ni", "NH2*": "N to 2 Al"}, "along_the_path": {"before": {"eV_against_the_top_on_the_structures_mesh": -0.69, "parting_C1–N2_Å": 1.48, "bonded": "C to 2 Al and 2 Ni; N to 1 Al"}, "top": {"eV_against_the_top_on_the_structures_mesh": 0.0, "parting_C1–N2_Å": 2.2, "bonded": "C to 3 Al and 2 Ni; N to 1 Al"}, "after": {"eV_against_the_top_on_the_structures_mesh": -1.01, "parting_C1–N2_Å": 3.38, "bonded": "C to 3 Al and 2 Ni; N to 1 Al and 1 Ni"}}, "at_the_top": {"bonds_to_the_slab_Å": {"C1–Ni(s)": [1.83, 1.83], "C1–Al(s)": [2.04, 2.13, 2.41], "N2–Al(s)": [1.89]}, "own_bonds_Å": {"N2–H3": 1.02, "N2–H4": 1.02}, "bader_charge_e": -1.97, "bader_charges_e": {"C1": -1.47, "N2": -1.23, "H3": 0.36, "H4": 0.36}, "work_function_eV": {"clean": 4.89, "with_it": 4.46}, "d_band_centre_of_the_bonded_atoms_when_clean_eV": -1.53, "largest_move_of_a_slab_atom_Å": 0.34, "wavenumbers_cm-1": "232i 142 270 381 457 513 540 607 693 1489 3381 3493", "structure_Å": "C1 0.00 0.00 0.42; N2 1.20 -0.85 2.06; H3 0.56 -1.43 2.61; H4 1.53 -0.05 2.61; Al(s) 0.08 -0.05 -1.99; Al(s) -1.64 1.16 0.08; Al(s) 1.73 -1.23 0.28; Ni(s) 1.04 1.42 -0.09; Ni(s) -0.99 -1.45 -0.09"}}, "run_times": ["a search for a fragment's poses with the learned potential PET-MAD (68 atoms): 165 s on 16 vCPUs (AMD EPYC).", "a search for a step's saddles with the learned potential PET-MAD (68 atoms): 655 s on 16 vCPUs (AMD EPYC).", "rev-vdW-DF2 search for a saddle and its ends in our DFT code, with the learned potential PET-MAD choosing the steps (68 atoms): 387 s on 16 vCPUs (AMD EPYC).", "rev-vdW-DF2 relaxation of a slab in our DFT code (64 atoms): 23 s on 16 vCPUs (AMD EPYC).", "rev-vdW-DF2 single point on a slab in our DFT code, with a search for lower electronic states, 3 runs (64 to 68 atoms): 11 to 206 s each on 16 vCPUs (AMD EPYC).", "r²SCAN+rVV10 single point on a slab in our DFT code, with a search for lower electronic states, 2 runs (64 to 68 atoms): 71 to 124 s each on 16 vCPUs (AMD EPYC).", "optB88-vdW single point on a slab in our DFT code, with a search for lower electronic states, 2 runs (64 to 68 atoms): 18 to 32 s each on 16 vCPUs (AMD EPYC).", "RPBE single point on a slab in our DFT code, with a search for lower electronic states, 2 runs (64 to 68 atoms): 17 to 25 s each on 16 vCPUs (AMD EPYC).", "searches for saddles and their ends with a learned potential, and not DFT (68 atoms): 38 s on one shared H100.", "rev-vdW-DF2 force constants of an adsorbate by finite differences in our DFT code (68 atoms): 227 s on 16 vCPUs (AMD EPYC)."]}